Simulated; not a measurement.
{"formula": "KNaPb2Cl6", "space_group": "R3", "property": "relaxed structure and formation energy", "method": {"name": "r²SCAN+rVV10", "program": "dft"}, "notes": ["A learned potential took the relaxation's first steps, and DFT finished it. No distortion of lower symmetry was looked for, except any that an order of spins or orbitals brings, so the crystal may be unstable against one.", "The values with spin–orbit coupling rest on a further run, with no atom moved. All the others leave it out. In our tests on four compounds of Pb, formation energies lay 0.12 eV per atom below measured enthalpies on average without the coupling, and 0.03 below with it.", "The hull is built from a list of measured and predicted phases of these elements, in the same method. Most of those were relaxed by a learned potential and then loosely by DFT, which in a few left the potential's cell as it was.", "Without spin–orbit coupling, which lowers free atoms of Tl, Pb, Bi and Po, the cohesive energy is too high.", "A label such as Pb1 counts that element's sites, in the structure's order.", "The formation energy is relative to bcc K, bcc Na, fcc Pb and Cl₂ molecules.", "Our list of phases has no other structure of this formula, so none was compared.", "Without spin–orbit coupling, the gap in r²SCAN+rVV10 of a halide of Tl or Pb is typically about 10% too narrow.", "With spin–orbit coupling a gap in r²SCAN+rVV10 is usually too narrow, so it needn't be nearer the real one than the gap without."], "structure": {"cell": {"a": 7.417, "c": 19.054}, "sites": [["K", "3a", 0, 0, 0], ["Na", "3a", 0, 0, 0.4883], ["Pb", "3a", 0, 0, 0.2836], ["Pb", "3a", 0, 0, 0.7908], ["Cl", "9b", -0.011, 0.3007, 0.8849], ["Cl", "9b", 0.037, 0.6374, 0.0529]], "relaxed_in": "r²SCAN+rVV10", "before_relaxation": {"source": "a calculated one from the Alexandria database", "space_group": "R3", "cell": {"a": 7.502, "c": 19.738}, "sites": [["K", "3a", 0, 0, 0], ["Na", "3a", 0, 0, 0.489], ["Pb", "3a", 0, 0, 0.2875], ["Pb", "3a", 0, 0, 0.7932], ["Cl", "9b", 0.0006, 0.3083, 0.8845], ["Cl", "9b", 0.0328, 0.6328, 0.0543]]}}, "values": {"formation_energy_eV_per_atom": -1.719, "energy_above_hull_meV_per_atom": 61, "cohesive_energy_eV_per_atom": 3.33, "band_gap_eV": 3.78, "gap_is_direct": false, "least_direct_gap_eV": 3.88, "density_g_per_cm3": 3.78, "volume_Å3_per_atom": 30.26, "magnetic_order": "none", "formation_energy_with_spin_orbit_eV_per_atom": -1.656, "band_gap_with_spin_orbit_eV": 2.72, "least_direct_gap_with_spin_orbit_eV": 2.75, "dimensions_of_bonding": 3, "is_polar": true, "nearest_neighbours_Å": {"Na–Cl": 2.79, "Pb–Cl": 2.87, "K–Cl": 3.01}, "neighbours": {"K": "6 Cl (3 at 3.01 and 3 at 3.16 Å) [KCl₆ octahedron, angles 77 to 109°]", "Na": "6 Cl (3 at 2.79 and 3 at 2.86 Å) [NaCl₆ octahedron, angles 79 to 103°]", "Pb1": "6 Cl (3 at 2.87 and 3 at 2.92 Å) [PbCl₆ octahedron, angles 79 to 103°]", "Pb2": "6 Cl (3 at 2.88 and 3 at 2.89 Å) [PbCl₆ octahedron, angles 80 to 100°]", "Cl1": "1 Na at 2.79 Å, 2 Pb at 2.89 and 2.92 Å and 1 K at 3.16 Å", "Cl2": "1 Na at 2.86 Å, 2 Pb at 2.87 and 2.88 Å and 1 K at 3.01 Å"}, "shortest_distances_of_other_pairs_Å": {"Na–Pb": 3.9, "K–Pb": 3.99}, "lowest_mixture_of_other_formulas": [{"formula": "KPb2Cl5", "space_group": "P2_1/c", "share_of_atoms": 0.8, "formation_energy_eV_per_atom": -1.688, "structure_is_from": "the Materials Project"}, {"formula": "NaCl", "space_group": "Fm-3m", "share_of_atoms": 0.2, "formation_energy_eV_per_atom": -2.147, "structure_is_from": "the Materials Project"}], "energy_above_that_mixture_meV_per_atom": 61}, "notes_on_the_results": {"notes": ["Through its 6 Cl, Na shares a face with 1 Pb, edges with 3 Pb, and corners with 3 Pb. Through its 6 Cl, Pb1 shares a face with 1 Na, and corners with 3 Na and 6 Pb (Pb–Cl–Pb 129 to 141°). Through its 6 Cl, Pb2 shares edges with 3 Na, and corners with 6 Pb (Pb–Cl–Pb 129 to 141°). That count leaves out K.", "No moments survive from a start with parallel spins.", "The band gap is indirect, from Γ to a point near k = (0.29, −0.19, 0.39). At their nearest, the two edges' k-points lie 0.28 Å⁻¹ apart. The least direct gap lies at a point near k = (0.07, −0.03, 0.11). Here k is in the reciprocal axes of the conventional cell."], "on_the_method": {"known_error": "On compounds with a large volume per atom in our tests, it missed measured formation enthalpies by 0.06 eV per atom and volumes by 1.7% on average. Its competing phases and elements may have used any of our builds. Put on one zero, their energies agreed within 0.13 meV per atom in nine of ten, but about one magnetic run in fifty ended in another state."}}, "run_times": {"relaxation_and_ground_state": ["The learned potential PET-MAD, first guess at the structure, which DFT may not use (10 atoms): 13 s on 4 vCPUs (AMD EPYC).", "r²SCAN+rVV10 single point, 3 runs (10 atoms): from 9 s (25 k-points) to 22 s (5×5×5 k-mesh) on 4 vCPUs (Intel Xeon), summing to 47 s.", "r²SCAN+rVV10 relaxation (10 atoms, 3×3×3 k-mesh, 6 steps): 24 s on 4 vCPUs (Intel Xeon).", "r²SCAN+rVV10 single point with band energies, 5 runs (10 atoms, 3×3×3 k-mesh): from 15 s to 25 s (both of those: bands at 15 k-points) on 4 vCPUs (Intel Xeon), summing to 98 s.", "r²SCAN+rVV10+SOC single point with band energies, 2 runs (10 atoms, 25 k-points): 8 s (with a search for the band edges over many further k-points) and 16 s (bands at 11 k-points) on 16 vCPUs (Intel Xeon).", "Together these used 19 vCPU-minutes."]}}